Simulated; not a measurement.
{"formula": "Na2MnOsO6", "space_group": "I4/m", "property": "orbital make-up of the electronic states", "method": {"name": "r²SCAN+U (U = 1.7 eV on Mn), with Löwdin's projections of the states", "program": "our DFT code", "known_error": "In our tests on eleven compounds of Cr to Ni, VASP's U, which acts on other orbitals than our DFT code's, gave the d states 1 to 9 points more of the valence edge, in one made the lowest empty state another band's, and moved the d states' centre up by up to 0.4 eV and the anion's p down by up to 0.6 in the five where those were compared, while another choice of orbitals often changes a share by 10 to 60% of itself."}, "notes": ["Our DFT code projects the states on free atoms' orbitals, made orthogonal by Löwdin's method, and our own script averages over energy, so counts and shares are approximate.", "A shell's centre is the mean energy of the middle 80% of its filled states, over all its element's atoms, and its marks are the means around their 10% and 90% points. Its count includes its share of the bonds, so a formally empty shell has one too.", "What a shell has below the lowest energy that is counted, as in the 2s bands of N, O and F, is left out, so its count can be short.", "Energies are from the Fermi level, and states are counted down to −12 eV. A shell may have gaps between its marks, so its centre is a mean and needn't be a level. Weight in a distant band can pull a mark far out, and the centre too.", "The U lowers the filled states of the shell that it acts on and raises the empty ones, so these figures depend on its size.", "Densities of states are of both spins, and are converged to about 5%, except beside narrow peaks and in dips. Those at the Fermi level are averaged over about 0.1 eV, so beside a steep edge they take in its tail.", "The rest of the states lies in shells that aren't named, such as most elements' outer s, or in no orbital, as between the atoms. Most metals' empty p shells aren't projected on, so their neighbours' counts and shares take in part of that weight.", "These states are calculated without spin–orbit coupling, which would split Os 5d.", "The remaining notes are on the crystal's structure and ground state.", "r²SCAN+U can choose the wrong magnetic order, or give one to a crystal that really has none."], "caution": "The crystal's structure or ground state is in some doubt; see the notes after the results.", "values": {"filled_shells": {"Mn 3d": {"electrons_per_atom": 4.9, "centre_eV": -4.02, "lower_mark_eV": -6.7, "upper_mark_eV": -1.3}, "Os 5d": {"electrons_per_atom": 4.9, "centre_eV": -6.55, "lower_mark_eV": -7.9, "upper_mark_eV": -2.0}, "O 2p": {"electrons_per_atom": 4.9, "centre_eV": -3.98, "lower_mark_eV": -7.3, "upper_mark_eV": -1.8}}, "states_at_the_fermi_level_per_eV_per_atom": 0.25, "mean_states_per_eV_per_atom_in_ranges_from_the_fermi_level": {"−1.5 to 0 eV": 0.15, "−0.3 to 0 eV": 0.19, "0 to 0.3 eV": 0.33, "0 to 1.5 eV": 0.37}, "shares_at_the_fermi_level_percent": {"O 2p": 46, "Os 5d": 42, "Mn 3d": 7, "the rest": 5}, "states_at_the_fermi_level_per_eV_per_atom_of_its_element": {"Mn 3d": 0.17, "Os 5d": 1.06, "O 2p": 0.19}}, "structure": {"cell": {"a": 5.202, "c": 8.065}, "sites": [["Na", "4d", 0, 0.5, 0.25], ["Mn", "2a", 0, 0, 0], ["Os", "2b", 0, 0, 0.5], ["O", "4e", 0, 0, 0.2704], ["O", "8h", 0.1895, 0.3147, 0]], "relaxed_in": "r²SCAN+U (U = 1.7 eV on Mn)", "starting_structure": "a calculated one from the Open Quantum Materials Database"}, "ground_state": {"method": "r²SCAN+U", "program": "our DFT code", "energy_above_hull_meV_per_atom": 52, "magnetic_order": "ferromagnetic"}, "notes_on_the_results": {"notes": ["Within 1.5 eV of the Fermi level the density of states, per eV and atom and averaged over about 0.1 eV, is highest (0.74) at +0.60 eV. It stays above half of that from +0.28 to +0.83 eV. Within 1.5 eV of the Fermi level it is lowest (0.087) at −1.15 eV.", "The remaining notes are on the crystal's structure and ground state.", "The electrons with a U may settle in several states, and this is the lowest that a search found in this cell.", "The crystal comes out as a metal with its U, which suits insulators: a U favours moments, and an order of charges or orbitals that would open a gap can be missed."]}, "run_times": {"this_property": ["Our DFT code, r²SCAN+U single point with density of states (10 atoms, 9×9×9 k-mesh, 16×16×16 k-mesh for the density of states, spin-polarised): 61 s on 16 vCPUs (Intel Xeon)."]}}